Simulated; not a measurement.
{"formula": "Sc6Sn2As", "space_group": "P-62m", "property": "electric field gradients and quadrupole couplings", "method": {"name": "r²SCAN", "program": "dft", "known_error": "In our tests on 74 crystals, none a known magnet or with a U, 83 quadrupole couplings lay typically 10% from the measured ones, but small ones can be far off, and in four salts with nearly degenerate d orbitals Fe's Mössbauer splittings were mostly 1.6 to 3 times too large."}, "notes": ["The gradients are for atoms at rest. Vzz is the tensor's principal value of largest size. A coupling is the size of eQVzz/h, for the isotope's tabulated quadrupole moment Q (Stone, IAEA, INDC(NDS)-0833, 2021). A site's number counts its element's sites in the structure's order.", "Spin–orbit coupling is left out, which can move the gradients at and beside Sn. In our tests it moved some heavy elements' by next to nothing, and Bi's in Bi₂Se₃ by over half.", "The gradients are those of the magnetic state, whose order, uneven filling of the orbitals or slight distortion can give a site a gradient or an asymmetry that the structure's symmetry forbids. Where it makes a site's atoms differ, the largest is given. An NQR line leaves out the hyperfine field of that order, which would split it.", "The remaining notes are on the crystal's structure and ground state.", "r²SCAN can give a metal moments that are too large, or that the real one lacks, and can choose the wrong order."], "caution": "Some of these results are doubtful; see the notes after them.", "values": {"sites": {"Sc1": {"Vzz_1e21_V_per_m2": -1.11, "asymmetry": 0.64, "isotope": "45Sc", "quadrupole_coupling_size_MHz": 5.88, "highest_NQR_line_MHz": 1.21}, "Sc2": {"Vzz_1e21_V_per_m2": 0.99, "asymmetry": 0.76, "isotope": "45Sc", "quadrupole_coupling_size_MHz": 5.27, "highest_NQR_line_MHz": 1.06}, "Sn": {"Vzz_1e21_V_per_m2": 10.0, "asymmetry": 0.0}, "As": {"Vzz_1e21_V_per_m2": -6.84, "asymmetry": 0.0, "Vzz_axis": "along c", "isotope": "75As", "quadrupole_coupling_size_MHz": 51.4, "highest_NQR_line_MHz": 25.7}}}, "structure": {"cell": {"a": 7.709, "c": 3.916}, "sites": [["Sc", "3f", 0.2498, 0, 0], ["Sc", "3g", 0.6011, 0, 0.5], ["Sn", "2c", "1/3", "2/3", 0], ["As", "1b", 0, 0, 0.5]], "relaxed_in": "r²SCAN", "starting_structure": "a calculated one from the Alexandria database"}, "ground_state": {"method": "r²SCAN", "program": "dft", "energy_above_hull_meV_per_atom": 29, "magnetic_order": "ferromagnetic"}, "notes_on_the_results": {"notes": ["By Löwdin's projections, As's p orbital along the axis of Vzz holds 1.40 electrons, and the two across it 1.38 each on average. These counts move charge from anions to cations, so they compare only between sites with like neighbours, and to about 0.03 electron. In our tests an imbalance of under 0.2 electron followed the gradient poorly.", "At Sc1, Sc2 and Sn, a coarser mesh of k-points may change the gradient by up to a quarter, or by 0.04 × 10²¹ V/m² where it is small."]}, "run_times": {"this_property": ["r²SCAN single point with electric field gradients, 2 runs (9 atoms, spin-polarised): 61 s (1,296 k-points) and 98 s (2,541 k-points) on 16 vCPUs (AMD EPYC).", "r²SCAN single point (9 atoms, 624 k-points, spin-polarised): 2.1 min on 4 vCPUs (AMD EPYC).", "Together these used 51 vCPU-minutes."]}}